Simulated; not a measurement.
{"formula": "Ba6Mo3O14", "space_group": "P3", "property": "surface energy and band edges", "of": {"face": "(0 0 0 1)", "terminations": ["3 O, with Mo at 0.63 Å beneath it as cut", "O, with 3 Ba at 1.30 Å beneath it as cut"]}, "method": {"name": "r²SCAN+U (U = 2.7 eV on Mo) on a slab", "program": "dft"}, "notes": ["The cut breaks 18.1 Ba–O (2.84 to 3.04 Å) bonds per nm², for the two new faces together.", "The slab's two sides differ, so its energy and stress are their means, and any pair of numbers is in the order of the terminations.", "With a U, the d or f electrons at a face may have several states, and no other was sought.", "The slab is bare and stoichiometric. A learned potential (PET-OMat) chose its cut.", "The remaining notes are on the crystal's structure and ground state.", "The gap in r²SCAN+U may be too narrow, but a U on Mo or W can also open a gap in a crystal that is really a metal.", "r²SCAN+U can choose the wrong magnetic order, or give one to a crystal that really has none."], "caution": "Some of these results are doubtful; see the notes after them.", "structure": {"cell": {"a": 9.783, "c": 5.071}, "sites": [["Ba", "3d", 0.0044, 0.4312, 0], ["Ba", "3d", 0.3286, 0.2317, 0.5405], ["Mo", "1a", 0, 0, 0.0934], ["Mo", "1b", "1/3", "2/3", 0.5609], ["Mo", "1c", "2/3", "1/3", 0.2677], ["O", "1a", 0, 0, 0.7437], ["O", "1b", "1/3", "2/3", 0.212], ["O", "3d", 0.0597, 0.1917, 0.213], ["O", "3d", 0.2009, 0.7247, 0.685], ["O", "3d", 0.4618, 0.2741, 0.0516], ["O", "3d", 0.523, 0.1281, 0.4831]], "relaxed_in": "r²SCAN+U (U = 2.7 eV on Mo)", "starting_structure": "a calculated one from the Alexandria database", "slab": {"atoms": 138, "thickness_A": 30.4, "surface_cell": {"a": 9.78, "b": 9.78, "gamma": 120.0}}}, "values": {"mean_surface_energy_J_per_m2": null, "ionisation_energy_eV": null, "electron_affinity_eV": null}, "ground_state": {"method": "r²SCAN+U", "program": "dft", "energy_above_hull_meV_per_atom": 94, "magnetic_order": "antiferromagnetic", "kind_of_order_is_decided_in_this_method": false}, "notes_on_the_results": {"notes": ["Those differ slightly, which adds to the error of any difference between the runs, and can by itself fail a check.", "As cut, the slab has an electric field inside, from a polar cut or from charge that passes between its sides, and it wasn't relaxed. Another termination of this face needn't have one. Such a field tilts a slab's levels, and makes its energy depend on its thickness. So its figures are unreliable, and none is given as a value.", "The remaining notes are on the crystal's structure and ground state.", "Started from a learned potential's guess instead, DFT relaxes the crystal into another form, with space group P1 and 18.38 Å³ per atom, which is 5 meV per atom lower."], "on_the_method": {"known_error": "None applies, since it gives no value."}}, "run_times": {"this_property": ["The learned potential PET-OMat, first guess at the structure, which DFT may not use (46 atoms): 17 s on 4 vCPUs (AMD EPYC).", "The learned potential PET-OMat, screening and relaxations of candidate slabs, 6 runs: from 14 s (at most 96 atoms) to 15 min (at most 200 atoms, 8 faces) on 16 vCPUs (AMD EPYC), summing to 39 min.", "r²SCAN+U single point, 3 runs (spin-polarised, cell with vacuum): from 47 min (138 atoms, 9 k-points) to 3.0 h (230 atoms, 6 k-points) on 32 vCPUs, summing to 5.3 h.", "r²SCAN+U single point, 10 runs (spin-polarised): from 22 s (46 atoms, 18 k-points) to 5.2 min (138 atoms, 6 k-points, cell with vacuum) on 16 vCPUs (AMD EPYC), summing to 23 min.", "r²SCAN+U single point, 2 runs (spin-polarised, cell with vacuum): 18 min (230 atoms, 6 k-points) and 60 min (138 atoms, 36 k-points) on 32 vCPUs (AMD EPYC).", "r²SCAN+U relaxation in a fixed cell, 5 runs (spin-polarised): from 2.4 min (46 atoms, 20 k-points, 9 steps) to 8.9 min (138 atoms, 4 k-points, cell with vacuum, 7 steps) on 16 vCPUs (AMD EPYC), summing to 24 min.", "r²SCAN+U relaxation in a fixed cell, 2 runs (spin-polarised, cell with vacuum): 17 min (138 atoms, 2 k-points, 15 steps) and 21 min (230 atoms, 6 k-points, 10 steps) on 32 vCPUs (AMD EPYC).", "r²SCAN+U single point with band energies, 2 runs (spin-polarised): 14 s (46 atoms, 12 k-points, bands at 1 k-point) and 11 min (138 atoms, 6 k-points, bands at 14 k-points, cell with vacuum) on 16 vCPUs (AMD EPYC).", "r²SCAN+U single point with band energies (230 atoms, 6 k-points, bands at 14 k-points, spin-polarised, cell with vacuum): 31 min on 32 vCPUs (AMD EPYC).", "r²SCAN+U single point, unfinished (230 atoms, 18 k-points, spin-polarised, cell with vacuum): 73 min on 32 vCPUs (Intel Xeon).", "r²SCAN+U single point, with its SCF unconverged, 5 runs (230 atoms, spin-polarised, cell with vacuum): from 51 min (4 k-points) to 9.1 h (6 k-points) on 32 vCPUs, summing to 18 h.", "r²SCAN+U single point, out of memory, 3 runs (230 atoms, spin-polarised, cell with vacuum): from 40 s (6 k-points) to 44 s (4 k-points) on 32 vCPUs (Intel Xeon), summing to 2.1 min.", "r²SCAN+U relaxation in a fixed cell, unconverged (230 atoms, 6 k-points, spin-polarised, cell with vacuum, 51 steps): 3.7 h on 32 vCPUs (Intel Xeon).", "HSE06 single point with band energies, 2 runs (46 atoms, 12 k-points, bands at 4 k-points, spin-polarised): 2.5 to 3.0 min each on 32 vCPUs (AMD EPYC).", "PBEsol+U single point, 2 runs (46 atoms, 3 k-points, spin-polarised): 14 to 22 s each on 4 vCPUs (AMD EPYC).", "PBEsol+U search for the lowest filling of the orbitals (46 atoms, 3 k-points, spin-polarised, light settings): 2.6 min on 4 vCPUs (AMD EPYC).", "Together these used 1029 vCPU-hours.", "These runs were for 6 cuts of its faces together."]}}